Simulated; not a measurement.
{"formula": "BaSiTeO6", "space_group": "P-31c", "property": "spin–orbit splittings at the band edges", "method": {"name": "r²SCAN with spin–orbit coupling", "program": "dft", "known_error": "In our tests on 11 semiconductors with no atom heavier than tellurium, r²SCAN's split-off energies were typically 5% under the measured ones (in Carrier and Wei, arXiv:cond-mat/0403409), while its gaps are usually too narrow, and its spin splittings have had only one test against measurement (Sakano et al., arXiv:1205.3005)."}, "notes": ["The bands, and so the gap, were made self-consistent with spin–orbit coupling, with no atom moved.", "The crystal has an inversion, which with time reversal keeps every level twofold, so no band's spins are split.", "Coordinates of k are in the reciprocal axes of the conventional cell.", "The remaining notes are on the crystal's structure and ground state.", "The gap in r²SCAN is typically 20 to 30% too narrow, by our tests."], "structure": {"cell": {"a": 4.981, "c": 11.694}, "sites": [["Ba", "2b", 0, 0, 0], ["Si", "2c", "1/3", "2/3", 0.25], ["Te", "2d", "2/3", "1/3", 0.25], ["O", "12i", 0.0186, 0.3964, 0.1603]], "relaxed_in": "r²SCAN", "starting_structure": "a calculated one from the Alexandria database"}, "values": {"r²SCAN_gap_without_the_coupling_eV": 4.21, "r²SCAN_gap_with_the_coupling_eV": 4.22, "valence_top_at": "near k = (0.31, −0.15, 0.1)", "conduction_bottom_at": "Γ", "valence_spin_splitting_meV": 0, "valence_spin_splitting_coefficient_α_eV_Å": 0, "conduction_spin_splitting_meV": 0, "conduction_spin_splitting_coefficient_α_eV_Å": 0}, "ground_state": {"method": "r²SCAN", "program": "dft", "energy_above_hull_meV_per_atom": 18, "magnetic_order": "none"}, "notes_on_the_results": {"notes": ["Without the coupling, neither edge is a threefold level that lies clear of the other bands, so no split-off energy is given."]}, "run_times": {"this_property": ["r²SCAN+SOC single point with band energies (18 atoms, 48 k-points, with a search for the band edges over many further k-points): 16 s on 16 vCPUs (AMD EPYC)."]}}